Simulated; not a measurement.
{"formula": "NbFe9Al2", "space_group": "P4/mmm", "property": "electric field gradients and quadrupole couplings", "method": {"name": "r²SCAN", "program": "dft", "known_error": "In our tests on 74 crystals, none a known magnet or with a U, 83 quadrupole couplings lay typically 10% from the measured ones, but small ones can be far off, and in four salts with nearly degenerate d orbitals Fe's Mössbauer splittings were mostly 1.6 to 3 times too large."}, "notes": ["The gradients are for atoms at rest. Vzz is the tensor's principal value of largest size. A coupling is the size of eQVzz/h, for the isotope's tabulated quadrupole moment Q (Stone, IAEA, INDC(NDS)-0833, 2021). A site's number counts its element's sites in the structure's order.", "The gradients are those of the magnetic state, whose order, uneven filling of the orbitals or slight distortion can give a site a gradient or an asymmetry that the structure's symmetry forbids. Where it makes a site's atoms differ, the largest is given. An NQR line leaves out the hyperfine field of that order, which would split it.", "The remaining notes are on the crystal's structure and ground state.", "r²SCAN puts the magnetic metals Cr, Fe and Co too low in energy beside many of their compounds, so one that has been made can seem unstable, most of all where that element is among its competing phases.", "r²SCAN can give a metal moments that are too large, or that the real one lacks, and can choose the wrong order."], "caution": "Some of these results are doubtful; see the notes after them.", "structure": {"cell": {"a": 3.596, "c": 11.474}, "sites": [["Nb", "1a", 0, 0, 0], ["Fe", "1c", 0.5, 0.5, 0], ["Fe", "2e", 0, 0.5, 0.5], ["Fe", "2h", 0.5, 0.5, 0.3407], ["Fe", "4i", 0, 0.5, 0.1786], ["Al", "2g", 0, 0, 0.339]], "relaxed_in": "r²SCAN", "starting_structure": "a guess, made by putting other elements into another crystal's structure, and relaxing or resizing it with learned potentials"}, "values": {"sites": {"Nb": {"Vzz_1e21_V_per_m2": -4.04, "asymmetry": 0.0, "isotope": "93Nb", "quadrupole_coupling_size_MHz": 31.3, "highest_NQR_line_MHz": 5.21}, "Fe1": {"Vzz_1e21_V_per_m2": -2.14, "asymmetry": 0.0}, "Fe2": {"Vzz_1e21_V_per_m2": -4.61, "asymmetry": 0.2}, "Fe3": {"Vzz_1e21_V_per_m2": -5.13, "asymmetry": 0.0}, "Fe4": {"Vzz_1e21_V_per_m2": -2.67, "asymmetry": 0.23}, "Al": {"Vzz_1e21_V_per_m2": -0.11, "asymmetry": 0.0, "Vzz_axis": "along c", "isotope": "27Al", "quadrupole_coupling_size_MHz": 0.388, "highest_NQR_line_MHz": 0.117}}}, "ground_state": {"method": "r²SCAN", "program": "dft", "energy_above_hull_meV_per_atom": 93, "magnetic_order": "ferrimagnetic"}, "notes_on_the_results": {"notes": ["By Löwdin's projections, Al's p orbital along the axis of Vzz holds 0.95 electrons, and the two across it 0.91 each on average. These counts move charge from anions to cations, so they compare only between sites with like neighbours, and to about 0.03 electron. In our tests an imbalance of under 0.2 electron followed the gradient poorly.", "At Nb, Fe1, Fe2, Fe3 and Fe4, a coarser mesh of k-points may change the gradient by up to a quarter, or by 0.04 × 10²¹ V/m² where it is small."]}, "run_times": {"this_property": ["r²SCAN single point with electric field gradients, 2 runs (12 atoms, spin-polarised): 18 s (588 k-points) and 85 s (1,296 k-points) on 16 vCPUs (Intel Xeon).", "r²SCAN single point (12 atoms, 588 k-points, spin-polarised): 27 s on 16 vCPUs (Intel Xeon).", "Together these used 35 vCPU-minutes."]}}